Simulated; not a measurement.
{"formula": "Sr2FeSbO6", "space_group": "P2_1/c", "property": "effective masses", "method": {"name": "r²SCAN+U without spin–orbit coupling or phonons, as the bare bands' conductivity masses, averaged over each edge's carriers at 300 K", "program": "The DFT code and BoltzTraP2 26.3.1", "known_error": "We have no test on magnets, whose masses depend strongly on the functional and the U."}, "notes": ["A carrier's mass is the harmonic mean over directions.", "The distance to the next band is the least at one k-point, among the states within 0.1 eV of the edge.", "The masses are averaged over magnetic domains.", "The moments are held in their order, which a real crystal may have lost at 300 K. Another order, even of nearly the same energy, can halve or double a heavy mass.", "These masses can depend strongly on the U, and with the same U two codes differed by a quarter in one of our tests. Real carriers in such a crystal may hop as small polarons, which are left out.", "The remaining notes are on the crystal's structure and ground state.", "In our tests on oxides, the gap in r²SCAN with a U missed measured ones by 0.5 eV on average, and was about as often too wide as too narrow.", "r²SCAN+U can choose the wrong magnetic order, or give one to a crystal that really has none."], "values": {"electron_mass_mₑ": 2.5, "electron_masses_by_direction_mₑ": {"at 7° from the normal to the ab plane": 2.0, "along b": 2.9, "at 7° from a": 3.0}, "electron_density_of_states_mass_mₑ": 2.1, "effective_density_of_conduction_states_at_300_K_per_cm3": 7.5e+19, "distance_to_the_next_conduction_band_of_its_spin_eV": 0.0, "hole_mass_mₑ": 0.97, "hole_masses_by_direction_mₑ": {"normal to the ab plane": 0.64, "along a": 1.3, "along b": 1.3}, "hole_density_of_states_mass_mₑ": 2.2, "effective_density_of_valence_states_at_300_K_per_cm3": 8.3e+19, "distance_to_the_next_valence_band_of_its_spin_eV": 0.17}, "structure": {"cell": {"a": 5.629, "b": 5.601, "c": 9.712, "beta": 125.43}, "sites": [["Sr", "4e", 0.2474, 0.0091, 0.7498], ["Fe", "2a", 0, 0, 0], ["Sb", "2d", 0.5, 0, 0.5], ["O", "4e", 0.2129, 0.2341, 0.4742], ["O", "4e", 0.2407, 0.738, 0.4742], ["O", "4e", 0.3019, 0.0032, 0.2523]], "relaxed_in": "r²SCAN+U (U = 2.5 eV on Fe)", "starting_structure": "a calculated one from the Alexandria database"}, "ground_state": {"method": "r²SCAN+U", "program": "dft", "energy_above_hull_meV_per_atom": 0, "magnetic_order": "antiferromagnetic"}, "notes_on_the_results": {"notes": ["The magnetic cell is twice as large as the crystal's primitive cell. That folds the bands, so the next band can be the same one, brought from another wavevector."]}, "run_times": {"this_property": ["r²SCAN+U single point with band energies, 5 runs (40 atoms, 90 k-points, spin-polarised): from 96 s (bands at 56 k-points) to 5.8 min (bands at 320 k-points) on 16 vCPUs (AMD EPYC), summing to 18 min.", "BoltzTraP2, band interpolation and Boltzmann transport (40 atoms, 24 bands, 576 irreducible k-points): 10 s on 4 vCPUs (AMD EPYC).", "Together these used 4.9 vCPU-hours."]}}